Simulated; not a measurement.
{"title": "On fluorinated α-Al₂O₃(0001), with 15.3 F per nm², one Al atom takes 2 py", "sort": "ligand addition", "process": "A model of a step in thermal atomic layer etching. Materials and reagents are varied systematically, so this pair needn't be a known or workable etch.", "surface": "fluorinated α-Al₂O₃(0001), with 15.3 F per nm². The reacting atom is one of the top Al atoms, chosen for its bonds to F. It starts with 3 O and 3 F as neighbours, of which no F is terminal.", "notation": "Each energy is that of its equation's right side less the left, so it's negative where energy is released. What isn't in square brackets is a gas. py is pyridine.", "series": [{"series": "On fluorides and fluorinated surfaces, a metal atom takes 2 py", "what_changes": "the surface", "here": "fluorinated α-Al₂O₃(0001), with 15.3 F per nm²"}, {"series": "On surfaces of Al₂O₃ that end in a halide, a metal atom takes 2 py", "what_changes": "the face or the site", "here": "fluorinated α-Al₂O₃(0001), with 15.3 F per nm²"}, {"series": "On fluorinated α-Al₂O₃(0001), with 15.3 F per nm², one Al atom takes 2 of a neutral base", "what_changes": "the ligand", "here": "py"}, {"series": "On fluorinated α-Al₂O₃(0001), with 15.3 F per nm², one Al atom takes one py after another", "what_changes": "their number", "here": 2}], "method": {"slab": "The slab was cut from the bulk crystal, with 4 Al–O₃–Al layers, of which the lowest is held. Each outer Al and its three O were replaced by three F. Its back has the same ending, which is held too. For this record DFT relaxed all but the 28 held atoms of the slab's 126 (Al₄₂O₄₂F₄₂), in a periodic cell of 12.58 by 12.58 Å at 120° (1.37 nm²) that is 25 Å high.", "dft": "Plane-wave PAW DFT in our DFT code, with a cutoff of 570 eV (around which the plane waves fade out), the Γ point alone, Gaussian smearing of 0.02 eV and a dipole correction. Each gas is one molecule in a box, at the same cutoff. Structures were converged on r²SCAN+rVV10's own forces, to 0.03 eV/Å unless a doubt says otherwise, by our optimiser, in which a learned potential only chooses the next point. Each energy is then a single point with a search for lower electronic states, magnetic ones included. The values in HSE06-D3(BJ), rev-vdW-DF2, RPBE and ωB97M-V are such single points on r²SCAN+rVV10's structures, and not those methods' own minima or saddles. RPBE has no dispersion term, so can put a state that dispersion binds, as it does a large adsorbed molecule, far too high.", "search": "Each changed surface was searched with the potential PET-MAD-S 1.6, learned from r²SCAN without spin, with D3(BJ) added, in 480 relaxations from random starts, short hot dynamics, ligands placed anew and hops of anions. Only forms in which every ligand is whole and bonded to the reacting atom, and no other metal atom has moved by over 1.6 Å, were counted. Those counts include a deeper search, from new starts and with more moves of anions, for the surface without its Al atom and 3 F. The vacancy was also searched without the limit on moves, which gained 0.1 eV at most. Molecules' shapes and spins were searched with the learned potential OrbMol-v2. DFT relaxed the lowest one or few of each, and its own lowest is given. A lower form may exist."}, "known_errors": ["This sort of step hasn't been checked against measurements on surfaces.", "A search with twice the effort and another seed led DFT to a form of one of the changed surfaces over 0.1 eV lower in 11 of 46 repeated cases (by up to 1.33 eV). Those repeats were made without any deeper search. On halides, slabs with 1.5 to 2.1 times the atoms changed 12 cases' energies by 0.076 eV on average (2.1% of their mean size), and by at most 0.22. VASP, on the same structures and where it found the same total moments, changed 26 cases' energies by 0.035 eV on average (1.3% of their mean size), and by at most 0.18. A finer k-mesh changed 24 cases' energies by 0.007 eV on average (0.2% of their mean size), and by at most 0.08.", "With two or more ligands on the atom, one search alone can miss a far lower form. ", "Molecules and crystals passed our check of the changes between like cases, against measured or tabulated enthalpies, which include the vibrations that these energies lack. r²SCAN+rVV10's mean errors, with their shares of the enthalpies' mean size, were 0.17 eV (5%) for 19 sublimations of halides, 0.10 eV (9%) for 13 gaseous dimers and adducts, 0.31 eV (33%) for 9 gas reactions that each exchange two to four F for Cl (half of it from InF₃ alone) and 0.33 eV (35%) for 4 reactions that form gaseous acetylacetonates. In the first two groups its values mostly lie above the enthalpies. On r²SCAN+rVV10's structures the four shares were 4, 8, 50 and 52% in HSE06-D3(BJ); 11, 10, 39 and 46% in rev-vdW-DF2; 43, 42, 41 and 53% in RPBE; 4, 5, 35 and 24% in ωB97M-V.", "Energies are electronic ones, extrapolated to no smearing, with no zero-point, thermal or entropy terms and no spin–orbit coupling. They hold for this slab and coverage, and the slab's size wasn't varied for this case.", "These are differences between minima. No barrier was calculated, nor any decomposition of the ligands, and each gas is the one written molecule, though some would condense or form larger ones."], "doubts": ["Its metal atoms are sixfold, under a closed layer of bridging F, so it's probably far less reactive than a rough fluorinated surface."], "values": [{"quantity": "energy for the atom to leave as its plain halide", "definition": "[the starting surface] → [the surface without its Al atom and 3 F] + AlF₃", "eV": {"r²SCAN+rVV10": 4.86, "HSE06-D3(BJ)": 4.6, "rev-vdW-DF2": 4.01, "RPBE": 2.45, "ωB97M-V": 4.67}, "agreement": "The 4 methods with dispersion agree on the sign, and span 0.85 eV, or 17% of r²SCAN+rVV10's value. RPBE, without dispersion, has the same sign as r²SCAN+rVV10."}, {"quantity": "energy of the whole removal from this site", "definition": "[the starting surface] + 2 pyridine → [the surface without its Al atom and 3 F] + AlF₃(py)₂", "eV": {"r²SCAN+rVV10": 1.95, "HSE06-D3(BJ)": 1.87, "rev-vdW-DF2": 1.41, "RPBE": 0.51, "ωB97M-V": 1.89}, "agreement": "The 4 methods with dispersion agree on the sign, and span 0.54 eV, or 28% of r²SCAN+rVV10's value. RPBE, without dispersion, has the same sign as r²SCAN+rVV10."}], "notes": ["In 144 relaxations, from the site as it was prepared, the potential found no minimum for the Al atom with 1 py on it, or for a state on the way to it. Most often a ligand was no longer bonded to the reacting atom. So the values that need it aren't given.", "In 144 relaxations, from the site as it was prepared, the potential found no minimum for the Al atom with 2 py on it, or for a state on the way to it. Most often a ligand was no longer bonded to the reacting atom. So the values that need it aren't given."], "states": {"about": "All of these are r²SCAN+rVV10's, unless a key names another method. An atom's number is its place in the cell, and a bonded neighbour is any atom within about 1.3 times the sum of the covalent radii. A slab's gap and edges are those of the whole thin slab at its k-points, surface states and underside included, so they aren't the material's own. Where a molecule has no bound empty level, its LUMO is a state of its box. The dipole is the whole cell's, and is positive where its positive end is on top. Numbers differ from state to state. Positions are those of the reacting atom, its ligands and their bonded neighbours, or of the atoms around a vacancy, with the vacuum along +z.", "each": [{"state": "the starting surface", "formula": "Al₄₂O₄₂F₄₂", "bonded_neighbours_Å": {"Al104": "F113 1.76, F116 1.76, F120 1.76, O79 1.92, O74 1.92, O73 1.92"}, "bonds_that_tie_it_to_the_surface_Å": {"Al104": [1.76, 1.76, 1.76, 1.92, 1.92, 1.92]}, "bader_charges_e": {"Al104": 2.62}, "gap_eV": {"r²SCAN+rVV10": 7.71, "HSE06-D3(BJ)": 8.7}, "band_edges_from_the_vacuum_eV": {"r²SCAN+rVV10": {"highest_filled": -9.32, "lowest_empty": -1.61}, "HSE06-D3(BJ)": {"highest_filled": -10.19, "lowest_empty": -1.5}}, "dipole_e_Å": -0.04, "positions_Å": "O73 1.11 0.96 10.24; O74 0.28 -1.44 10.24; O79 -1.39 0.48 10.24; Al104 0.00 0.00 11.48; F113 1.52 -0.31 12.31; F116 -1.03 -1.15 12.31; F120 -0.49 1.47 12.31"}, {"state": "pyridine", "formula": "C₅H₅N", "bader_charges_e": {"N1": -1.24}}, {"state": "the surface without its Al atom and 3 F", "formula": "Al₄₁O₄₂F₃₉", "bonded_neighbours_Å": {"O74": "Al96 1.75, Al70 1.79, Al62 1.88", "O79": "Al92 1.75, Al69 1.79, Al62 1.88", "O73": "Al95 1.75, Al67 1.79, Al62 1.88", "Al96": "O74 1.75, O78 1.82, O83 1.86, F112 1.85, F118 1.86", "Al92": "O79 1.75, O76 1.82, O82 1.86, F106 1.85, F116 1.86", "Al95": "O73 1.75, O81 1.82, O88 1.86, F115 1.85, F111 1.86", "F116": "Al103 1.78, Al92 1.86", "F111": "Al99 1.78, Al95 1.86"}, "gap_eV": {"r²SCAN+rVV10": 6.72, "HSE06-D3(BJ)": 7.78}, "dipole_e_Å": 0.28, "positions_Å": "O73 7.45 11.89 10.23; O74 6.58 9.39 10.23; O79 4.84 11.39 10.23; Al92 4.46 12.93 10.98; Al95 8.96 11.46 10.98; Al96 5.44 8.29 10.98; F111 8.82 12.80 12.26; F116 3.37 12.13 12.26"}, {"state": "AlF₃(py)₂", "formula": "AlC₁₀H₁₀N₂F₃", "bonded_neighbours_Å": {"Al1": "F2 1.69, F3 1.69, F4 1.69, N5 2.07, N16 2.07"}, "bader_charges_e": {"Al1": 2.6, "F2": -0.89, "F3": -0.89, "F4": -0.89, "N5": -1.39, "N16": -1.39}, "homo_lumo_gap_eV": {"r²SCAN+rVV10": 5.01, "HSE06-D3(BJ)": 5.8}, "positions_Å": "Al1 8.05 10.78 10.79; F2 8.32 9.63 9.57; F3 6.45 11.01 11.28; F4 9.33 11.65 11.48; N5 7.84 12.26 9.35; C6 7.29 11.96 8.17; C7 7.04 12.93 7.21; C8 7.38 14.25 7.48; C9 7.95 14.55 8.71; C10 8.17 13.53 9.62; H11 7.06 10.92 8.01; H12 6.60 12.64 6.27; H13 7.20 15.02 6.75; H14 8.23 15.56 8.96; H15 8.62 13.70 10.59; N16 8.29 9.32 12.23; C17 9.49 9.09 12.80; C18 9.69 8.06 13.70; C19 8.63 7.24 14.03; C20 7.39 7.48 13.45; C21 7.26 8.53 12.55; H22 10.27 9.78 12.51; H23 10.67 7.92 14.13; H24 8.76 6.43 14.74; H25 6.53 6.86 13.68; H26 6.32 8.77 12.08"}, {"state": "AlF₃", "formula": "AlF₃", "bonded_neighbours_Å": {"Al1": "F4 1.63, F3 1.63, F2 1.63"}, "bader_charges_e": {"Al1": 2.6, "F4": -0.87}}]}, "run_times": ["r²SCAN+rVV10 relaxation in our DFT code, with the learned potential PET-MAD choosing the steps, 3 runs (122 to 126 atoms): 31 to 53 s each on 16 vCPUs (AMD EPYC).", "r²SCAN+rVV10 single point in our DFT code, with a search for lower electronic states, 3 runs (122 to 126 atoms): 44 to 105 s each on 16 vCPUs (AMD EPYC, Intel Xeon).", "search for low forms with the learned potential PET-MAD and D3(BJ), 5 runs (122 to 126 atoms): 1,631 to 4,270 s each on 16 vCPUs (AMD EPYC, Intel Xeon).", "search for low forms with the learned potential PET-MAD and D3(BJ) (126 atoms): 1,660 s on 32 vCPUs (Intel Xeon).", "rev-vdW-DF2 single point in our DFT code, with a search for lower electronic states, 3 runs (122 to 126 atoms): 33 to 85 s each on 16 vCPUs (AMD EPYC, Intel Xeon).", "RPBE single point in our DFT code, with a search for lower electronic states, 3 runs (122 to 126 atoms): 27 to 36 s each on 16 vCPUs (AMD EPYC).", "HSE06-D3(BJ) single point in our DFT code, with a search for lower electronic states, 3 runs (122 to 126 atoms): 11 to 13 s each on one H200.", "ωB97M-V single point in our DFT code, with a search for lower electronic states, 3 runs (122 to 126 atoms): 25 to 26 s each on one H200.", "search for a molecule's low forms with the learned potential OrbMol-v2, 3 runs (4 to 26 atoms): 21 to 144 s each on 8 vCPUs (AMD EPYC, Intel Xeon).", "r²SCAN+rVV10 relaxation of a molecule in our DFT code, with the learned potential OrbMol-v2 choosing the steps, 3 runs (4 to 26 atoms): 13 to 208 s each on 16 vCPUs (AMD EPYC).", "r²SCAN+rVV10 single point of a molecule in our DFT code, with a search for lower electronic states, 2 runs (4 to 11 atoms): 29 to 74 s each on 8 vCPUs (AMD EPYC).", "rev-vdW-DF2 single point of a molecule in our DFT code, with a search for lower electronic states, 2 runs (4 to 11 atoms): 18 to 30 s each on 8 vCPUs (AMD EPYC).", "RPBE single point of a molecule in our DFT code, with a search for lower electronic states, 2 runs (4 to 11 atoms): 10 to 16 s each on 8 vCPUs (AMD EPYC).", "HSE06-D3(BJ) single point of a molecule in our DFT code, with a search for lower electronic states, 2 runs (4 to 11 atoms): 20 to 37 s each on 8 vCPUs (AMD EPYC).", "ωB97M-V single point of a molecule in our DFT code, with a search for lower electronic states, 2 runs (4 to 11 atoms): 63 to 92 s each on 8 vCPUs (AMD EPYC).", "r²SCAN+rVV10 single point of a molecule in our DFT code, with a search for lower electronic states (26 atoms): 114 s on 16 vCPUs (AMD EPYC).", "rev-vdW-DF2 single point of a molecule in our DFT code, with a search for lower electronic states (26 atoms): 95 s on 16 vCPUs (Intel Xeon).", "RPBE single point of a molecule in our DFT code, with a search for lower electronic states (26 atoms): 48 s on 16 vCPUs (Intel Xeon).", "HSE06-D3(BJ) single point of a molecule in our DFT code, with a search for lower electronic states (26 atoms): 11 s on one H200.", "ωB97M-V single point of a molecule in our DFT code, with a search for lower electronic states (26 atoms): 22 s on one H200."]}